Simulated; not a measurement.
{"formula": "In2GeS4", "space_group": "C2/m", "property": "surface energy and band edges", "of": {"face": "(1 1 0)", "termination": "half a plane of Ge, with S at 0.46 Å beneath it as cut"}, "method": {"name": "r²SCAN on a slab, with HSE06 for the band edges that are marked so", "program": "dft", "known_error": "In our tests on ten faces, ionisation energies were on average 0.4 eV off in HSE06 and 0.8 in r²SCAN, and up to 1.1 and 1.7 too low (MgO), and seven faces' affinities 0.3 and 0.4 eV off on average, and up to 0.9 and 1.2; the surface energy is untested."}, "notes": ["The cut leaves half of one plane on each side, and a face that ends in a whole plane can have very different values.", "The cut breaks 9.4 In–S (2.57 to 2.80 Å) and 7.1 Ge–S (2.70 to 2.72 Å) bonds per nm², for the two new faces together.", "The slab is bare and stoichiometric. A learned potential (PET-OMat) chose its cut and starting positions, from which r²SCAN relaxed it, with its middle held. A reconstruction may have been missed."], "caution": "Some of these results are doubtful; see the notes after them.", "structure": {"cell": {"a": 13.735, "b": 3.85, "c": 6.51, "beta": 114.57}, "sites": [["In", "4i", 0.2741, 0, 0.2865], ["Ge", "2a", 0, 0, 0], ["S", "4i", 0.1263, 0, 0.4474], ["S", "4i", 0.3612, 0, 0.007]], "relaxed_in": "r²SCAN", "starting_structure": "a calculated one from the Alexandria database", "slab": {"atoms": 84, "thickness_A": 22.1, "surface_cell": {"a": 6.51, "b": 13.1, "gamma": 86.5}}}, "values": {"surface_energy_J_per_m2": 0.33, "ionisation_energy_eV": 5.2, "electron_affinity_eV": 4.42, "ionisation_energy_hse06_eV": 5.39, "electron_affinity_hse06_eV": 4.24, "gap_at_face_eV": 0.77, "tensile_surface_stress_averaged_over_directions_N_per_m": -0.1, "outer_atoms_move_out_from_slab_middle_A": {"Ge": -0.14}}, "ground_state": {"method": "r²SCAN", "program": "dft", "energy_above_hull_meV_per_atom": 80, "magnetic_order": "none"}, "notes_on_the_results": {"notes": ["The surface stress isn't converged with thickness: a thinner slab gives 0.4 N/m.", "Another cut of this face, which the learned potential puts about as low or lower, wasn't calculated to the end or failed a check.", "The remaining notes are on the crystal's structure and ground state.", "Another structure of this formula, one built by analogy with a form of PbIn₂S₄, in space group Pnma, lies 38 meV per atom below the crystal.", "At its size, the gap in r²SCAN is typically 20 to 40% too narrow, by our tests, and can be under half the real one."]}, "run_times": {"this_property": ["The learned potential PET-OMat, first guess at the structure, which DFT may not use (7 atoms): 12 s on 4 vCPUs (AMD EPYC).", "The learned potential PET-OMat, screening and relaxations of candidate slabs, 3 runs (at most 128 atoms): from 42 s (1 face) to 3.4 min (15 faces) on 16 vCPUs, summing to 5.1 min.", "r²SCAN relaxation in a fixed cell, 7 runs (cell with vacuum): from 15 s (28 atoms, 12 k-points, 5 steps) to 75 s (84 atoms, 8 k-points, 8 steps) on 16 vCPUs, summing to 4.3 min.", "r²SCAN single point, 7 runs: from 8 s (7 atoms, 200 k-points) to 86 s (28 atoms, 20 k-points, cell with vacuum) on 4 vCPUs, summing to 4.1 min.", "r²SCAN single point, 7 runs: from 12 s (28 atoms, 24 k-points, cell with vacuum) to 46 s (84 atoms, 15 k-points, cell with vacuum) on 16 vCPUs, summing to 3.4 min.", "r²SCAN single point with band energies (42 atoms, 20 k-points, bands at 20 k-points, cell with vacuum): 4 s on one H100 GPU.", "r²SCAN single point with band energies, 2 runs (7 atoms, bands at 1 k-point): 6 s (108 k-points) and 7 s (135 k-points) on 4 vCPUs.", "r²SCAN single point with band energies, 2 runs (cell with vacuum): 84 s (42 atoms, 24 k-points, bands at 24 k-points) and 2.8 min (84 atoms, 15 k-points, bands at 17 k-points) on 16 vCPUs (Intel Xeon).", "HSE06 single point with band energies (7 atoms, 108 k-points, bands at 8 k-points): 13 s on 16 vCPUs (AMD EPYC).", "HSE06 single point, 3 runs (cell with vacuum): from 36 s (28 atoms, 9 k-points) to 2.8 min (56 atoms, 6 k-points) on 16 vCPUs, summing to 5.8 min.", "Together these used 6.4 vCPU-hours and 4 s of an H100.", "These runs were for 4 cuts of its faces together."]}}